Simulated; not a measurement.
{"formula": "ScVGe", "space_group": "P4/nmm", "property": "magnetic ground state among collinear orders", "method": {"name": "r²SCAN", "program": "dft", "known_error": "On metals with no moment on V to Ni or in an f shell in our tests, it told rightly whether a magnet has a net moment or is an antiferromagnet in 4 of 7, gave moments to 7 of 18 that have no magnetic order, and made weak magnets' moments several times too large. Its competing phases and elements may have used any of our builds. Put on one zero, their energies agreed within 0.13 meV per atom in nine of ten, but about one magnetic run in fifty ended in another state."}, "notes": ["The moments are spins alone, and a site's is that within a sphere whose radius is about 0.4 of its atom's shortest bond.", "The polarisation is averaged over about 0.1 eV.", "Moments that are too large can reverse the polarisation's sign, as they do in iron.", "In our tests r²SCAN made most magnetic metals' net moments too large, a few by over half. A weak moment can be several times too large, and even a large one may not be real."], "caution": "Some of these results are doubtful; see the notes after them.", "structure": {"origin_choice": 2, "cell": {"a": 3.753, "c": 7.25}, "sites": [["Sc", "2c", 0.25, 0.25, 0.3498], ["V", "2a", 0.75, 0.25, 0], ["Ge", "2c", 0.25, 0.25, 0.7526]], "relaxed_in": "r²SCAN", "starting_structure": "a calculated one from the Alexandria database"}, "values": {"magnetic_order": "ferromagnetic", "kind_of_order_is_decided_in_this_method": false, "net_moment_μB_per_formula_unit": 0.62, "magnetisation_T": 0.14, "site_moments_μB": {"Sc": 0.24, "V": 0.14}, "spin_polarisation_at_fermi_level_percent": 36, "list_of_orders": [{"order": "parallel spins", "energy_meV_per_magnetic_atom": 0}, {"order": "spins opposed in all of the Sc–Sc pairs at 5.72 Å (no moment on V)", "energy_meV_per_magnetic_atom": 1.6}, {"order": "spins opposed in half of the V–V pairs at 2.65 Å and all at 7.25 Å (0.1 μB on Sc)", "energy_meV_per_magnetic_atom": 15.5}]}, "ground_state": {"method": "r²SCAN", "program": "dft", "energy_above_hull_meV_per_atom": 0}, "notes_on_the_results": {"notes": ["By their coarse meshes of k-points, the list's energies can be several meV off.", "The magnetic order is undecided, since the lowest states are too close to rank with confidence. One of them has opposed spins and no net moment, and the values are for another. DFT often gives a metal weak moments that the real one lacks, so this one's may not be real.", "This is the lowest state found from ten collinear starts. The list's distances and energies, per Sc or V atom, are from rougher runs with fewer k-points, on the structure relaxed from parallel spins. With the two compared states relaxed and with the full k-points, the best other state lies 2.4 meV per Sc or V atom higher. The list leaves out further states, from +16.1 up."]}}